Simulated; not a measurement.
{"kind": "a ferroelectric domain wall's energy and its barrier to moving", "material": "ZrO₂", "phase": "the polar orthorhombic phase (Pca2₁), with its long axis a, its polar and spacer layers of oxygen stacked along b, and its polar axis c. Its non-polar parent is taken as the cubic fluorite", "condition": "on its own relaxed lattice", "wall": "180° wall on (110), with the tetragonal pattern reversed and the polar layers shifted by half a cell", "domains": "B is A under the operation (−a,−b,−c) about a cation's site of the cubic fluorite. The tetragonal pattern is the oxygen columns' alternating shift along a.", "route": "As the wall moves, each oxygen stays within its own tetrahedron of cations.", "method": "Plane-wave PAW DFT at 0 K, with no applied field and no zero-point energy, in our DFT code, whose builds are named with the runs below. The main method is r²SCAN+rVV10, on whose forces the structures were relaxed. The periodic cell has 180 sites and two walls, and is 55 Å long. Its first two vectors are the single domain's, and its third was free. The two domains were joined at a plane and relaxed. After a first, narrower search, the learned potential PET-MAD relaxed 240 shaken or shifted copies of one wall, in 3 rounds that each began from the lowest form so far. DFT relaxed 6 forms, that of the first search included, each with the second wall made an image of the first, and the wall's energy is half of the cell's excess. A form was barred if it changed the middle of a domain, moved the wall, left over 11.5 Å with no polar row or reversed the polarisation more than once. For those starts, a rough term for long-range electric fields was added to the potential. r²SCAN and PBEsol each relaxed the main method's form again, on its own relaxed crystal's lattice. The values in LDA and HSE06 are single points on the main method's structures, stretched to each one's own lattice, which tend to agree better than separate relaxations would. Our DFT code's energies are on a 4×3×1 k-mesh through Γ, where the relaxations had it shifted, at a cutoff of 540 eV (510 in HSE06). Its search for lower electronic states was on for each of those points, which were closed shells, without spin. A real wall moves far more easily, by small nuclei and with the help of heat.", "numerical_checks": "In a few early wurtzites and PbTiO₃, VASP's wall energies and barriers on the same structures lay within 3% of these. In 19 walls a search three times as wide changed no energy by over 0.1%, and lowered no barrier by over 3.4 mJ/m² (7%). In short cells of 17 wurtzites and PbTiO₃ the RPA's wall energies lay 3 to 14% over r²SCAN's, and its barriers within 9%. In AgI, CuI and CuBr its energies were 25 to 290% higher, and its barriers up to 41%. In nine fluorites its energies lay within 3%, but for the Pbca wall's, which were about 10 mJ/m² (35 to 71%) lower, and its barriers were up to 54% higher. In longer cells GaN's values moved by under 1%, and the energy and barrier of PbTiO₃'s 90° wall by 1.5 and 11%.", "series": ["Domain walls in ZrO₂, on its own relaxed lattice, changing the wall", "The 180° wall on (110), with the tetragonal pattern reversed and the polar layers shifted by half a cell, moving so that each oxygen stays within its own tetrahedron of cations, in crystals of the fluorite family on their own lattices, changing the crystal"], "lab_check": "No measured wall energy, barrier or binding energy was found for HfO₂ or ZrO₂, so these values are unchecked. Of the first twelve 180° walls calculated in Hf₀.₅Zr₀.₅O₂, the main method's lowest is the one that is locally Pbca, which is the one that has been imaged (PMC8814215). That is a weak test, since earlier calculations agree. A preprint's line scans find more La at two of HfO₂'s walls than in the domains (arXiv:2603.15041), and our mark, set beforehand, was that La paired with a vacancy binds by over 0.05 eV at more than half of the walls. It does so at four of the six that were calculated, one of them by only 0.07 eV, and the other two give no binding, since the vacancy hops. That too is weak, as it tests only a sign, and our rule for telling a hop was settled after those runs.", "doubts": ["Some of these results are doubtful; see the notes after them."], "wall_energy_mJ_per_m2": {"r²SCAN+rVV10": 493.0, "r²SCAN": 483.2, "PBEsol": 470.0, "LDA": 490.2, "HSE06": 493.6}, "agreement": "The methods agree on the sign of the wall's energy, and span 5% of the largest value.", "frame": "The wall lies in the xy plane, with the domain A above it and B below, and a step moves it upwards, so that B grows. From the non-polar parent, A's cations are shifted against its anions towards +x, and B's towards −x, and at a 90° wall both towards +z as well. A row is a line of atoms along x.", "in_r²SCAN+rVV10": {"single_domain": {"lattice_Å": {"a": 5.271, "b": 5.06, "c": 5.083}, "change_of_polarisation_as_the_wall_passes_by_Berry_phases_µC_per_cm2": 107.4}, "expansion_across_the_wall_pm": 2, "offset_of_A's_cation_lattice_from_B's_along_x_and_y_pm": [-25, -9], "rows_across_the_wall": {"columns": "element, height above the wall (Å), shift along x (Å) from the middle of its four cations in the cubic parent", "rows": ["O -8.4 0.584", "O -8.4 0.005", "O -6.6 0.009", "O -6.6 0.593", "O -4.8 0.607", "O -4.8 -0.019", "O -2.9 0.017", "O -2.9 0.872", "O -1.1 -0.848", "O -1.1 -0.017", "O 0.7 0.011", "O 0.7 -0.573", "O 2.5 -0.542", "O 2.5 -0.020", "O 4.4 -0.012", "O 4.4 -0.455", "O 6.2 -0.398", "O 6.2 -0.032", "O 8.0 -0.043", "O 8.0 -0.059"]}, "bonds_and_charges": {"about": "An ion's neighbours are the counter-ions within 1.27 times the mean of its three shortest bonds.", "in_a_domain": {"Zr": {"ions_by_number_of_neighbours": {"7": 4}, "shortest_mean_longest_bond_Å": [2.035, 2.16, 2.254], "least_and_most_Bader_charge": [2.69, 2.69]}, "O": {"least_and_most_Bader_charge": [-1.35, -1.34]}}, "within_2.9_Å_of_the_wall": {"Zr": {"ions_by_number_of_neighbours": {"7": 6}, "shortest_mean_longest_bond_Å": [2.02, 2.162, 2.305], "least_and_most_Bader_charge": [2.68, 2.7]}, "O": {"least_and_most_Bader_charge": [-1.36, -1.32]}}}}, "in_r²SCAN": {"lattice_Å": {"a": 5.286, "b": 5.072, "c": 5.097}, "change_of_polarisation_as_the_wall_passes_by_Berry_phases_µC_per_cm2": 103.1}, "in_PBEsol": {"lattice_Å": {"a": 5.256, "b": 5.05, "c": 5.07}, "change_of_polarisation_as_the_wall_passes_by_Berry_phases_µC_per_cm2": 108.8}, "band_edges": {"about": "On the k-mesh, with the potentials lined up in the middles of the domains.", "r²SCAN+rVV10": {"gap_of_a_single_domain_eV": 4.44, "gap_of_the_cell_with_walls_eV": 4.304, "shifts_of_its_valence_and_conduction_edges_eV": [0.07, -0.06]}, "HSE06": {"gap_of_a_single_domain_eV": 5.567, "gap_of_the_cell_with_walls_eV": 5.426, "shifts_of_its_valence_and_conduction_edges_eV": [0.08, -0.06]}}, "structure_in_r²SCAN+rVV10": {"about": "The atoms within 5.5 Å of the plane where the domains were joined, in Å.", "cell": [[5.083, 0.0, 0.0], [0.0, 7.307, 0.0], [0.001, -1.584, 54.79]], "atoms": ["Zr 0.168 3.486 -4.776", "Zr 0.046 7.011 -4.618", "O 1.360 5.225 -4.498", "O 3.919 5.216 -4.325", "O 2.282 2.566 -4.456", "O 4.660 1.547 -5.324", "Zr 2.526 5.671 -2.718", "Zr 2.395 1.892 -2.555", "O 0.307 2.815 -2.876", "O 3.011 3.827 -2.021", "O 1.208 7.456 -2.823", "O 3.735 7.459 -3.014", "Zr -0.097 0.026 -1.121", "Zr -0.142 3.560 -0.977", "O 1.164 1.838 -0.737", "O 3.703 1.675 -0.808", "O 0.581 5.330 -1.674", "O 3.168 6.233 -0.788", "Zr 2.449 2.138 0.936", "Zr 2.421 5.683 1.042", "O 0.613 -0.530 0.698", "O 3.163 0.320 1.543", "O 1.135 3.989 0.861", "O 3.674 3.854 0.683", "Zr -0.112 3.808 2.585", "Zr -0.136 0.056 2.679", "O 1.150 5.699 2.947", "O 3.696 5.472 2.717", "O 0.690 1.828 2.141", "O 3.243 2.617 2.866", "Zr 2.484 5.898 4.564", "Zr 2.401 2.176 4.672", "O 0.720 3.417 4.397", "O 3.310 4.085 4.999", "O 1.137 0.470 4.633", "O 3.687 0.250 4.334"]}, "notes_on_the_results": {"doubts": ["In r²SCAN+rVV10: Even in the middles of the domains, atoms lie up to 0.10 Å from the perfect crystal's places, so the two walls may feel each other.", "In r²SCAN: Even in the middles of the domains, atoms lie up to 0.10 Å from the perfect crystal's places, so the two walls may feel each other.", "In PBEsol: Even in the middles of the domains, atoms lie up to 0.09 Å from the perfect crystal's places, so the two walls may feel each other.", "This wall splits into a reversal and a separate fault in the layers' stacking. Its energy falls as those move apart, so it depends on this cell's length.", "In r²SCAN+rVV10, 1 of the forms relaxed into a barred structure that lies lower, so this wall is only metastable.", "A step brings the two walls' faults so near that they cancel in r²SCAN+rVV10, so this cell gives no barrier."]}, "run_times": ["r²SCAN+rVV10 relaxation of the unit cell in our DFT code, with starts or steps proposed by the learned potential PET-MAD, and its Berry phases (12 atoms): 42 s on 8 vCPUs (AMD EPYC).", "r²SCAN+rVV10 relaxations and elastic bands of a clean wall in our DFT code, with starts or steps proposed by the learned potential PET-MAD and a rough term for long-range fields (180 atoms): 24,135 s on 16 vCPUs (Intel Xeon).", "search for a wall's forms by the learned potential PET-MAD, with a rough term for long-range fields, 3 runs (180 atoms): 619 to 1,040 s each on 16 vCPUs (Intel Xeon).", "r²SCAN+rVV10 relaxation of a clean wall in our DFT code, with starts or steps proposed by the learned potential PET-MAD, 7 runs (180 atoms): 355 to 978 s each on 16 vCPUs (AMD EPYC, Intel Xeon).", "r²SCAN+rVV10 single points in our DFT code, with a search for lower electronic states (180 atoms): 498 s on 16 vCPUs (AMD EPYC).", "LDA relaxation of the unit cell in our DFT code, with starts or steps proposed by the learned potential PET-MAD, and its Berry phases (12 atoms): 42 s on 8 vCPUs (AMD EPYC).", "LDA single points in our DFT code, with a search for lower electronic states (180 atoms): 137 s on 16 vCPUs (AMD EPYC).", "HSE06 relaxation of the unit cell in our DFT code, with starts or steps proposed by the learned potential PET-MAD (12 atoms): 51 s on 8 vCPUs (AMD EPYC).", "HSE06 single points in our DFT code, with a search for lower electronic states (180 atoms): 103 s on one H100.", "r²SCAN relaxation of the unit cell in our DFT code, with starts or steps proposed by the learned potential PET-MAD, and its Berry phases (12 atoms): 49 s on 8 vCPUs (AMD EPYC).", "r²SCAN relaxations and elastic bands of a clean wall in our DFT code, with starts or steps proposed by the learned potential PET-MAD and a rough term for long-range fields (180 atoms): 22,397 s on 16 vCPUs (Intel Xeon).", "r²SCAN relaxation of a clean wall in our DFT code, with starts or steps proposed by the learned potential PET-MAD, 2 runs (180 atoms): 199 to 479 s each on 16 vCPUs (AMD EPYC).", "r²SCAN single points in our DFT code, with a search for lower electronic states (180 atoms): 663 s on 16 vCPUs (AMD EPYC).", "PBEsol relaxation of the unit cell in our DFT code, with starts or steps proposed by the learned potential PET-MAD, and its Berry phases (12 atoms): 51 s on 8 vCPUs (AMD EPYC).", "PBEsol relaxations and elastic bands of a clean wall in our DFT code, with starts or steps proposed by the learned potential PET-MAD and a rough term for long-range fields (180 atoms): 22,474 s on 16 vCPUs (Intel Xeon).", "PBEsol relaxation of a clean wall in our DFT code, with starts or steps proposed by the learned potential PET-MAD, 2 runs (180 atoms): 274 s each on 16 vCPUs (AMD EPYC).", "PBEsol single points in our DFT code, with a search for lower electronic states (180 atoms): 211 s on 16 vCPUs (AMD EPYC)."]}